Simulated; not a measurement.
{"formula": "Sr2CaMoO6", "space_group": "P2_1/c", "property": "orbital make-up of the electronic states", "method": {"name": "r²SCAN, with Löwdin's projections of the states", "program": "our DFT code", "known_error": "In our tests on 61 crystals, our DFT code and VASP agreed within 0.05 eV on a centre and 1 point on a share nine times in ten, but another choice of orbitals often changes a share by 10 to 60% of itself, and typically moves a centre by 0.1 eV, or by 0.3 for an early metal's d and 0.7 for a metal's p."}, "notes": ["Our DFT code projects the states on free atoms' orbitals, made orthogonal by Löwdin's method, and our own script averages over energy, so counts and shares are approximate.", "A shell's centre is the mean energy of the middle 80% of its filled states, over all its element's atoms, and its marks are the means around their 10% and 90% points. Its count includes its share of the bonds, so a formally empty shell has one too.", "What a shell has below the lowest energy that is counted, as in the 2s bands of N, O and F, is left out, so its count can be short.", "Energies are from the valence-band top, and states are counted down to −12 eV. A shell may have gaps between its marks, so its centre is a mean and needn't be a level. Weight in a distant band can pull a mark far out, and the centre too.", "The shares of the highest filled and the lowest empty state are means over any states that are degenerate with them. Those within 0.3 eV can differ, since a flatter band nearby can outweigh that state.", "The rest of the states lies in shells that aren't named, such as most elements' outer s, or in no orbital, as between the atoms. Most metals' empty p shells aren't projected on, so their neighbours' counts and shares take in part of that weight.", "The empty d shells of Sr and Ca are projected on for the shares, and not for the counts.", "The d shells of Sr and Ca are wide enough to take in part of the neighbours' states, so their weight in the filled states can be too high.", "The remaining notes are on the crystal's structure and ground state.", "The gap in r²SCAN is typically 20 to 30% too narrow, by our tests."], "structure": {"cell": {"a": 5.749, "b": 5.87, "c": 9.979, "beta": 124.97}, "sites": [["Sr", "4e", 0.2582, 0.044, 0.7486], ["Ca", "2a", 0, 0, 0], ["Mo", "2d", 0.5, 0, 0.5], ["O", "4e", 0.1911, 0.0268, 0.2733], ["O", "4e", 0.2713, 0.6868, 0.04], ["O", "4e", 0.3645, 0.232, 0.0474]], "relaxed_in": "r²SCAN", "starting_structure": "a measured one from the Crystallography Open Database"}, "values": {"filled_shells": {"Mo 4d": {"electrons_per_atom": 3.3, "centre_eV": -3.8, "lower_mark_eV": -4.2, "upper_mark_eV": -3.4}, "O 2p": {"electrons_per_atom": 5.1, "centre_eV": -1.61, "lower_mark_eV": -3.9, "upper_mark_eV": -0.3}}, "shares_within_0.3_eV_of_the_valence_band_top_percent": {"O 2p": 95, "Sr 4d": 2, "Ca 3d": 1, "the rest": 2}, "shares_within_0.3_eV_of_the_conduction_band_bottom_percent": {"Mo 4d": 61, "O 2p": 22, "Ca 3d": 7, "Sr 4d": 5, "the rest": 4}, "shares_of_the_highest_filled_state_percent": {"O 2p": 97, "Sr 4d": 1, "the rest": 2}, "shares_of_the_lowest_empty_state_percent": {"Mo 4d": 63, "O 2p": 17, "Ca 3d": 9, "Sr 4d": 6, "the rest": 4}}, "ground_state": {"method": "r²SCAN", "program": "our DFT code", "energy_above_hull_meV_per_atom": 0, "magnetic_order": "none"}, "run_times": {"this_property": ["Our DFT code, r²SCAN single point with density of states, 2 runs (20 atoms, 75 k-points, 700-point k-mesh for the density of states): 23 to 44 s each on 16 vCPUs (AMD EPYC).", "Of these, the runs added for the analysis of the shells used 6.1 vCPU-minutes.", "Of these, the runs added for the analysis of the band edges used 12 vCPU-minutes."]}}